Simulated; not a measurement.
{"formula": "Sr2PtAg", "space_group": "P2_1/m", "property": "relaxed structure and formation energy", "method": {"name": "r²SCAN", "program": "our DFT code", "known_error": "On alloys and other crystals with few anions or none in our tests, it missed measured formation enthalpies by 0.05 eV per atom and volumes by 1.5% on average. Its competing phases and elements may have used one too. Put on one zero, their energies agreed within 0.13 meV per atom in nine of ten, but about one magnetic run in fifty ended in another state."}, "notes": ["A learned potential took the relaxation's first steps, and DFT finished it. No distortion of lower symmetry was looked for, except any that an order of spins or orbitals brings, so the crystal may be unstable against one.", "The values with spin–orbit coupling rest on a further run, with no atom moved. All the others leave it out. In our tests on six compounds, our DFT code and VASP differed by 0.01 eV per atom on average in the coupling's effect on the formation energy.", "The hull is built from a list of measured and predicted phases of these elements, in the same method. Most of those were relaxed by a learned potential and then loosely by DFT, which in a few left the potential's cell as it was.", "In our tests the cohesive energies of 22 transition metals missed by 0.4 eV per atom on average, and a compound carries its elements' errors in proportion.", "The states at the Fermi level are averaged over about 0.1 eV.", "A label such as Sr1 counts that element's sites, in the structure's order.", "The formation energy is relative to fcc Sr (ferromagnetic in r²SCAN, unlike the real metal; the moments lower it by about 8 meV per atom), fcc Pt and fcc Ag."], "structure": {"cell": {"a": 6.189, "b": 4.585, "c": 8.604, "beta": 110.8}, "sites": [["Sr", "2e", 0.2132, 0.25, 0.4382], ["Sr", "2e", 0.2314, 0.25, 0.9221], ["Pt", "2e", 0.6394, 0.25, 0.2856], ["Ag", "2e", 0.6505, 0.25, 0.7838]], "relaxed_in": "r²SCAN", "before_relaxation": {"source": "a calculated one from the Open Quantum Materials Database", "space_group": "P2_1/m", "cell": {"a": 6.203, "b": 4.63, "c": 8.577, "beta": 110.75}, "sites": [["Sr", "2e", 0.2129, 0.25, 0.4378], ["Sr", "2e", 0.2324, 0.25, 0.9223], ["Pt", "2e", 0.6423, 0.25, 0.2865], ["Ag", "2e", 0.6536, 0.25, 0.7849]]}}, "values": {"formation_energy_eV_per_atom": -0.621, "energy_above_hull_meV_per_atom": 0, "cohesive_energy_eV_per_atom": 3.66, "band_gap_eV": 0.0, "states_at_fermi_level_per_eV_per_atom": 0.37, "unenhanced_sommerfeld_coefficient_mJ_per_K2_per_mol_of_atoms": 0.87, "density_g_per_cm3": 6.96, "volume_Å3_per_atom": 28.53, "magnetic_order": "none", "formation_energy_with_spin_orbit_eV_per_atom": -0.589, "band_gap_with_spin_orbit_eV": 0.0, "states_at_fermi_level_with_spin_orbit_per_eV_per_atom": 0.38, "dimensions_of_bonding": 3, "is_polar": false, "nearest_neighbours_Å": {"Pt–Ag": 2.84, "Sr–Pt": 3.18}, "neighbours": {"Sr1": "4 Pt (2 at 3.19, 1 at 3.32 and 1 at 3.34 Å), 3 Ag (1 at 3.23 and 2 at 3.28 Å) and 7 Sr at 3.92 to 4.12 Å", "Sr2": "3 Pt (2 at 3.18 and 1 at 3.25 Å), 4 Ag (1 at 3.21, 2 at 3.30 and 1 at 3.36 Å) and 7 Sr at 3.87 to 4.24 Å", "Pt": "2 Ag at 2.84 Å (108° apart) and 7 Sr at 3.18 to 3.34 Å", "Ag": "2 Pt at 2.84 Å (108° apart) and 7 Sr at 3.21 to 3.36 Å"}, "lowest_mixture_of_other_formulas": [{"formula": "Sr3Pt2", "space_group": "R-3", "share_of_atoms": 0.625, "formation_energy_eV_per_atom": -0.808, "structure_is_from": "the Materials Project"}, {"formula": "SrAg2", "space_group": "Imma", "share_of_atoms": 0.375, "formation_energy_eV_per_atom": -0.287, "structure_is_from": "the Materials Project"}], "energy_above_that_mixture_meV_per_atom": -8}, "notes_on_the_results": {"notes": ["Learned potentials relaxed some other structures of this formula and put them higher, and DFT didn't calculate them. The nearest is in space group Fm-3m, and is estimated to lie about 80 meV per atom higher.", "The relaxed crystal is itself among the listed phases, one from OQMD.", "No lower state came from starting with parallel spins."]}, "run_times": {"relaxation_and_ground_state": ["The learned potential PET-MAD, first guess at the structure, which DFT may not use (8 atoms): 8 s on 4 vCPUs (AMD EPYC).", "Our DFT code, r²SCAN single point, 4 runs (8 atoms): from 14 s (36 k-points, spin-polarised) to 26 s (150 k-points, spin-polarised, light settings) on 4 vCPUs (AMD EPYC), summing to 72 s.", "Our DFT code, r²SCAN single point (8 atoms, 378 k-points): 11 s on 16 vCPUs (AMD EPYC).", "Our DFT code, r²SCAN relaxation (8 atoms, 180 k-points, 4 steps): 13 s on 16 vCPUs (AMD EPYC).", "Our DFT code, r²SCAN single point with band energies (8 atoms, 200 k-points, bands at 272 k-points): 12 s on 16 vCPUs (AMD EPYC).", "Our DFT code, r²SCAN single point with density of states (8 atoms, 96 k-points, 768-point k-mesh for the density of states): 12 s on 16 vCPUs (AMD EPYC).", "Our DFT code, r²SCAN+SOC single point with density of states (8 atoms, 96 k-points, 768-point k-mesh for the density of states): 41 s on 16 vCPUs (AMD EPYC).", "Together these used 29 vCPU-minutes."]}}